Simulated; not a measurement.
{"formula": "Sr2Al3Sn", "space_group": "R-3m", "property": "plasma frequency and Fermi velocity", "method": {"name": "r²SCAN", "program": "The DFT code and BoltzTraP2 26.3.1", "known_error": "In our tests on 28 metals, its plasma frequencies missed the measured ones by 13% in the median and were mostly too high, most of all in the magnets Fe and FeSn, at 1.7 and 2.6 times the measured."}, "notes": ["BoltzTraP2 interpolated the bands from 189 irreducible k-points. The sums over the Fermi surface are at 300 K, without spin–orbit coupling. The plasma frequency is Drude's, unscreened. All electrons are taken to have one mean free path λ, which isn't calculated. Correlations that make electrons heavier are left out."], "structure": {"cell": {"a": 5.795, "c": 15.315}, "sites": [["Sr", "6c", 0, 0, 0.3775], ["Al", "9d", 0.5, 0, 0.5], ["Sn", "3a", 0, 0, 0]], "relaxed_in": "r²SCAN", "starting_structure": "a calculated one from the Alexandria database"}, "values": {"plasma_frequency_eV": 4.6, "rms_fermi_velocity_1e5_m_per_s": 6.77, "resistivity_times_mean_free_path_1e-16_ohm_m2": 17.3, "lowest_plasma_frequency_eV": 4.52, "highest_plasma_frequency_eV": 4.64, "resistivity_times_mean_free_path_along_best_axis_1e-16_ohm_m2": 17.0, "resistivity_times_mean_free_path_along_worst_axis_1e-16_ohm_m2": 17.9}, "ground_state": {"method": "r²SCAN", "program": "dft", "energy_above_hull_meV_per_atom": 100, "magnetic_order": "none"}, "notes_on_the_results": {"notes": ["The plasma frequency is 4.64 eV in the ab plane and 4.52 along c, with a root mean square of 4.60. On their own k-mesh, these sums have 0.44 states per eV and atom at the Fermi level.", "The resistivity times λ is 17.0 × 10⁻¹⁶ Ω m² in the ab plane and 17.9 along c, with a harmonic mean of 17.3."]}, "run_times": {"this_property": ["r²SCAN single point with band energies, 2 runs (6 atoms, 7×7×7 k-mesh): 9 s (bands at 65 k-points) and 10 s (bands at 189 k-points) on 4 vCPUs (AMD EPYC).", "r²SCAN single point with band energies (6 atoms, 7×7×7 k-mesh, bands at 320 k-points): 8 s on 16 vCPUs (AMD EPYC).", "BoltzTraP2, band interpolation and Boltzmann transport, 2 runs (6 atoms, 4 bands): 9 s (65 irreducible k-points) and 9 s (189 irreducible k-points) on 4 vCPUs (AMD EPYC).", "Together these used 4.6 vCPU-minutes."]}}